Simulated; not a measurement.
{"property": "binding energies and charge levels of a defect pair", "host": "wurtzite GaN", "formula": "GaN", "space_group": "P6_3mc", "defect": "As on a site of N next to In on a site of Ga", "symbol": "As_N–In_Ga", "method": "The defects' values and the gaps are calculated by DFT, and not measured. The main ones are the hybrid HSE06's, with r²SCAN's beside them where those were obtained. The program is the DFT code, a plane-wave PAW code, at 420 eV, with one mean-value k-point in each supercell. In every functional the cell is held at r²SCAN's lattice, and the host's sites and the distances between them are r²SCAN's. At each charge r²SCAN relaxed many starts in the small cell (sites, bonds made or broken, spins and random moves), and the best of those in the main cell. HSE06 then relaxed the best few at the charges that might be stable, with further starts where a carrier might settle on one atom. Charged cells have Kumagai and Oba's correction (Phys. Rev. B 89, 195205), by our own code, with the static permittivity. Band edges are the perfect crystal's in the same functional, a hybrid's from a coarse mesh plus r²SCAN's change to a fine one, and they aren't shifted to the measured gap. As a check of the size, r²SCAN's lowest structures were relaxed again in the large cell. There is no spin–orbit coupling, dispersion term or vibrational energy. Each run's spin is collinear and fixed. Open shells with no net spin were tried only on dangling bonds in a covalent crystal, or where some moments had turned over by themselves. Holes on separate anions were mostly tried only with parallel spins, so their net spin is undecided.", "known_error": "Against 60 measured levels of pairs, most of them in Si and none a deep one in an oxide, this method's HSE06 missed by 0.09 eV on average and by at most 0.42, so close levels or spins may be in the wrong order, and 14 of the 60 came out metastable or at or beyond a band's edge. Against 18 measured binding energies HSE06 missed by 0.21 eV on average and by at most 0.74, nearly always binding too strongly. Other functionals' values weren't checked against measurements. Levels in wide-gap oxides and nitrides are probably less sure, since they move with the share of exact exchange. The large cell moved about 95% of r²SCAN's levels and bindings by 0.09 eV or less, though it tends to move a layered host's further. Searching 61 defects again, with three times the random moves, found a lower state in HSE06 for 5 of them, by 0.2 to 0.5 eV, and at 7 of 183 stable charges.", "definitions": "The two parts are nearest neighbours of their kinds of site, and an interstitial lies beside its partner or on an atom beside it. A binding energy is the separate parts' energy less the pair's, so it's positive where they attract. At a fixed charge the parts share it in the cheapest way that their counted states allow, which may leave a hole (h⁺) or an electron (e⁻) to the crystal. At a given Fermi level each has its own stable charge, and electrons come and go at that level. A neutral defect is the lowest of its neutral state and its charged ones with their carriers given to the crystal, at the band's edge or self-trapped. Each charge has the lowest sites, shape and spin that were found for it, so a level may join states on unlike sites. Levels are thermodynamic. Stable charges, structures and unlabelled values are HSE06's. A level at or just beyond an edge is of a localised state, and may lie inside the real gap, above all where HSE06's is too narrow. Another functional's values are for the same charges, from its own valence band, and may lie outside its own gap. They're left out where no such state was obtained in it, or its lowest isn't counted. A state isn't counted if a carrier has over 30% of its weight spread on the far half of the atoms, so shallow, hydrogen-like levels are missing, and such a donor or acceptor shows as charged across the gap. Nor is one in which the host breaks down at an extreme charge, by joining its anions with more holes than the parts bring or by further atoms leaving their sites, though most that have a milder charge's shape do count, as do most pairs with v_O at +2. Such states weren't searched in full. A state's energy is its cell's less the perfect cell's, with its electrons exchanged at the valence band's top and no reservoir for its atoms. Its nearest atoms are in Å from its middle. An atom's moment is the spin in its share of the cell, which can be a neighbour's dangling bond's. A small v is a vacancy.", "notes_with_values_in_HSE06_unless_they_name_another_method": [], "band_gap_eV": {"HSE06": 3.2, "r2SCAN": 2.35}, "binding_energies": {"at_fixed_charge": [{"reaction": "As_N(+1) + In_Ga(0) → As_N–In_Ga(+1)", "binding_eV": {"HSE06": -0.15, "r2SCAN": -0.19, "r2SCAN_in_the_large_cell": -0.18}}, {"reaction": "As_N(0) + In_Ga(0) → As_N–In_Ga(0)", "binding_eV": {"HSE06": -0.24, "r2SCAN": -0.25, "r2SCAN_in_the_large_cell": -0.24}}], "by_fermi_level_in_HSE06": [{"fermi_level": "the valence band's top", "reaction": "As_N(+1) + In_Ga(0) → As_N–In_Ga(+1)", "binding_eV": {"HSE06": -0.15}}, {"fermi_level": "mid-gap", "reaction": "As_N(0) + In_Ga(0) → As_N–In_Ga(0)", "binding_eV": {"HSE06": -0.24}}, {"fermi_level": "the conduction band's bottom", "reaction": "As_N(0) + In_Ga(0) → As_N–In_Ga(0)", "binding_eV": {"HSE06": -0.24}}], "between_neutral_defects_in_HSE06": {"binding_eV": {"HSE06": -0.24}, "with_their_carriers_in_the_crystal": []}, "further_apart_in_r2SCAN": {"charge": 0, "about": "Some pairings beyond nearest neighbours, on the nearest pair's kinds of site, each relaxed once at its spin, with no search. A negative energy means that it's bound more strongly.", "pairings": [{"sites_apart_Å": 3.23, "energy_above_the_nearest_pair_eV": {"r2SCAN": -0.61}}, {"sites_apart_Å": 3.73, "energy_above_the_nearest_pair_eV": {"r2SCAN": -0.39}}, {"sites_apart_Å": 3.74, "energy_above_the_nearest_pair_eV": {"r2SCAN": -0.34}}, {"sites_apart_Å": 3.74, "energy_above_the_nearest_pair_eV": {"r2SCAN": -0.33}}, {"sites_apart_Å": 4.54, "energy_above_the_nearest_pair_eV": {"r2SCAN": -0.19}}, {"sites_apart_Å": 4.54, "energy_above_the_nearest_pair_eV": {"r2SCAN": -0.18}}]}}, "stable_charges_in_HSE06": [1, 0], "charge_transition_levels": [{"transition": "(+1/0)", "above_valence_band_eV": {"HSE06": 0.5, "r2SCAN": 0.12, "r2SCAN_in_the_large_cell": 0.12}, "below_conduction_band_in_HSE06_eV": 2.7}], "parts_alone": {"As_N": {"stable_charges_in_HSE06": [1, 0], "charge_transition_levels": [{"transition": "(+1/0)", "above_valence_band_eV": {"HSE06": 0.4, "r2SCAN": 0.06, "r2SCAN_in_the_large_cell": 0.05}, "below_conduction_band_in_HSE06_eV": 2.79}]}, "In_Ga": {"stable_charges_in_HSE06": [0], "charge_transition_levels": []}}, "states": [{"method": "HSE06", "charge": 5, "stable_for_fermi_levels_eV": null, "net_spin_μB": 1, "structure": "One As lies between the sites, with 2 N at 1.88 to 1.89 Å and 3 Ga at 2.50 to 2.61 Å. One In lies on a 4-fold site of Ga, with 4 N at 2.04 to 2.24 Å. A 4-fold site of N is empty, 1.36 Å from the As and 3.90 Å from the In. Those two atoms are 2.88 Å apart. Its largest moments, in μB, are 0.46 on As.", "energy_eV": {"HSE06": -6285.684}, "of_which_Kumagai_Oba_correction_eV": 4.726}, {"method": "HSE06", "charge": 4, "stable_for_fermi_levels_eV": null, "net_spin_μB": 0, "structure": "One As lies between the sites, with 2 N at 1.92 to 1.99 Å and 4 Ga at 2.31 to 2.72 Å. One In lies on a 4-fold site of Ga, with 3 N at 2.07 to 2.09 Å. A 4-fold site of N is empty, 1.12 Å from the As and 1.93 Å from the In. Those two atoms are 2.97 Å apart. Of the host's other atoms, these have drawn together: Ga–Ga from 3.18 to 2.63 Å, Ga–Ga from 3.18 to 2.65 Å and Ga–N from 3.23 to 2.13 Å. Of the host's other atoms, these have drawn apart: Ga–N from 1.95 to 2.85 Å.", "energy_eV": {"HSE06": -6286.692}, "of_which_Kumagai_Oba_correction_eV": 3.137}, {"method": "HSE06", "charge": 3, "stable_for_fermi_levels_eV": null, "net_spin_μB": 1, "structure": "One As lies 0.64 Å from a 4-fold site of N, with 1 N at 1.94 Å, 3 Ga at 2.29 to 2.57 Å and 1 In at 2.63 Å. One In lies on a 4-fold site of Ga, with 3 N at 2.06 to 2.07 Å and 1 As at 2.63 Å. Those two atoms are 2.63 Å apart. Of the host's other atoms, these have drawn together: Ga–Ga from 3.18 to 2.65 Å, Ga–Ga from 3.18 to 2.66 Å and Ga–N from 3.23 to 2.17 Å. Of the host's other atoms, these have drawn apart: Ga–N from 1.95 to 2.99 Å. Its largest moments, in μB, are 0.48 on As.", "energy_eV": {"HSE06": -6286.786}, "of_which_Kumagai_Oba_correction_eV": 1.876}, {"method": "HSE06", "charge": 2, "stable_for_fermi_levels_eV": null, "net_spin_μB": 0, "structure": "One As lies 0.64 Å from a 4-fold site of N, with 1 N at 2.04 Å, 3 Ga at 2.30 to 2.32 Å and 1 In at 2.64 Å. One In lies on a 4-fold site of Ga, with 3 N at 2.07 to 2.09 Å and 1 As at 2.64 Å. Those two atoms are 2.64 Å apart. Of the host's other atoms, these have drawn apart: Ga–N from 1.95 to 2.78 Å.", "energy_eV": {"HSE06": -6287.0}, "of_which_Kumagai_Oba_correction_eV": 0.994}, {"method": "HSE06", "charge": 1, "stable_for_fermi_levels_eV": [0.0, 0.5], "net_spin_μB": 1, "structure": "One In lies 0.46 Å from a 4-fold site of Ga, with 3 N at 2.07 Å and 1 As at 2.51 Å. One As lies on a 4-fold site of N, with 3 Ga at 2.28 Å and 1 In at 2.51 Å. Those two atoms are 2.51 Å apart. Its largest moments, in μB, are 0.43 on As.", "energy_eV": {"HSE06": -6287.011}, "of_which_Kumagai_Oba_correction_eV": 0.334, "nearest_atoms": ["In 0.00 0.00 -1.26", "As 0.00 0.00 1.26", "N 0.00 2.06 -1.52", "N 1.78 -1.03 -1.52", "N -1.78 -1.02 -1.52", "Ga -1.91 -1.09 1.88", "Ga 1.90 -1.09 1.88", "Ga 0.00 2.19 1.88", "N 0.01 0.01 -3.95"], "next_state_found": {"method": "HSE06", "higher_by_eV": {"HSE06": 0.05}, "net_spin_μB": 1, "structure": "One As lies on a 4-fold site of N, with 3 Ga at 2.28 to 2.29 Å and 1 In at 2.48 Å. One In lies 0.36 Å from a 4-fold site of Ga, with 3 N at 2.06 to 2.07 Å and 1 As at 2.48 Å. Those two atoms are 2.48 Å apart. Its largest moments, in μB, are 0.43 on As."}}, {"method": "HSE06", "charge": 0, "stable_for_fermi_levels_eV": [0.5, 3.2], "net_spin_μB": 0, "structure": "One In lies 0.38 Å from a 4-fold site of Ga, with 3 N at 2.10 Å and 1 As at 2.40 Å. One As lies on a 4-fold site of N, with 3 Ga at 2.25 Å and 1 In at 2.40 Å. Those two atoms are 2.40 Å apart.", "energy_eV": {"HSE06": -6286.513}, "of_which_Kumagai_Oba_correction_eV": 0, "nearest_atoms": ["In 0.00 0.00 -1.20", "As 0.00 0.00 1.20", "N -1.78 -1.02 -1.60", "N 0.01 2.06 -1.59", "N 1.79 -1.03 -1.59", "Ga -1.87 -1.07 1.88", "Ga 0.00 2.14 1.88", "Ga 1.86 -1.07 1.88"], "next_state_found": {"method": "HSE06", "higher_by_eV": {"HSE06": 0.04}, "net_spin_μB": 0, "structure": "One In lies 0.31 Å from a 4-fold site of Ga, with 3 N at 2.09 to 2.10 Å and 1 As at 2.39 Å. One As lies on a 4-fold site of N, with 3 Ga at 2.25 to 2.26 Å and 1 In at 2.39 Å. Those two atoms are 2.39 Å apart."}}], "search": {"charges_tried": [-2, -1, 0, 1, 2, 3, 4, 5, 6], "r2SCAN_relaxations_in_the_small_cell": 410, "r2SCAN_relaxations_in_the_main_cell": 62, "HSE06_relaxations": 35}, "host_crystal": {"lattice": "relaxed in r²SCAN", "primitive_cell_Å": ["3.1830 0.0000 0.0000", "-1.5915 2.7566 0.0000", "0.0000 0.0000 5.1833"], "atoms_Å": ["Ga 0.0000 1.8377 0.0001", "Ga 1.5915 0.9189 2.5917", "N 0.0000 1.8377 1.9530", "N 1.5915 0.9189 4.5447"], "static_permittivity_in_r2SCAN_xx_yy_zz": [9.6, 9.6, 10.6], "supercells": {"small": {"atoms": 72, "nearest_image_Å": 9.9}, "main": {"atoms": 156, "nearest_image_Å": 12.6, "matrix": [[3, -1, 1], [-2, -3, 2], [1, -2, -2]], "k_point": [0.23, 0.27, 0.25]}, "large": {"atoms": 312, "nearest_image_Å": 16.4}}}, "run_times": ["search of many r²SCAN relaxations, four at a time, in the small cell, 11 runs (72 atoms): 247 to 1,472 s each on 16 vCPUs (AMD EPYC).", "r²SCAN relaxation, in the main cell, 69 runs: 49 to 338 s each on 8 vCPUs (AMD EPYC, Intel Xeon).", "HSE06 band edges, in the primitive cell (4 atoms): 11 s on 32 vCPUs (AMD EPYC).", "r²SCAN band edges, in the primitive cell, 2 runs (4 atoms): 6 to 9 s each on 32 vCPUs (AMD EPYC).", "HSE06 relaxation, in the main cell, 36 runs: 6 to 25 s each on one H100.", "r²SCAN relaxation, in the large cell: 58 s on 32 vCPUs (AMD EPYC).", "r²SCAN relaxation, in the large cell, 4 runs: 6 to 10 s each on one H100."]}